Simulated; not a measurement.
{"formula": "LiTaO3", "space_group": "C2/m", "property": "refractive index and optical absorption", "method": {"name": "r²SCAN by independent particles, moved to HSE06's gap, without excitons, local fields, phonons or spin–orbit coupling", "program": "dft", "known_error": "In our tests on 54 crystals with direct gaps over 1.2 eV, it missed the refractive index measured below the gap by 3% on average, while Abbe numbers were about a quarter too high, and absorption near the edge was often only half the measured."}, "notes": ["The onsets share the error of HSE06's gap. In our tests on 35 oxides of early transition metals to which it gave over 4 eV, HSE06's gap was always wider than the measured one, mostly an edge of absorption, by 1.0 eV on average.", "Coordinates of k are in the reciprocal axes of the conventional cell.", "The remaining notes are on the crystal's structure and ground state.", "In a wide-gap oxide of Ti, V, Nb, Ta, Mo or W, the gap in r²SCAN is typically 0 to 15% below the measured edge of absorption, by our tests."], "structure": {"cell": {"a": 9.32, "b": 8.351, "c": 6.159, "beta": 91.54}, "sites": [["Li", "4g", 0, 0.1858, 0], ["Li", "4i", 0.1849, 0, 0.6753], ["Ta", "4h", 0, 0.3051, 0.5], ["Ta", "4i", 0.2581, 0, 0.2266], ["O", "4i", 0.1547, 0, 0.9716], ["O", "4i", 0.3687, 0, 0.5572], ["O", "8j", 0.1, 0.3291, 0.7911], ["O", "8j", 0.1286, 0.1555, 0.3816]], "relaxed_in": "r²SCAN", "starting_structure": "a guess, made by putting other elements into another crystal's structure, and relaxing or resizing it with learned potentials"}, "values": {"refractive_index_at_long_wavelengths": 1.95, "electronic_permittivity": 3.81, "refractive_index_at_589_nm": 1.99, "refractive_index_at_589_nm_by_polarisation": {"at 19° from c": 1.94, "along b": 2.0, "at 20° from a": 2.03}, "birefringence_at_long_wavelengths": 0.082, "birefringence_at_589_nm": 0.087, "abbe_number": 34, "onset_of_direct_absorption_at_1_per_μm_eV": 5.4, "onset_above_band_gap_eV": 0.23, "onset_of_direct_absorption_at_10_per_μm_eV": 5.7, "direct_absorption_at_589_nm_per_μm": 0, "efficiency_of_an_ideal_solar_cell_0.5_μm_thick_by_direct_absorption_percent": 0.0}, "measured": ["Measured on LiTaO3 (R3c): electronic permittivity 4.73 (single crystal, at 500 nm, in the basal plane, square of index near 500 nm, not long-wavelength limit).", "Measured on LiTaO3 (R3c): electronic permittivity 4.53 (single crystal, along c, 300 K, infrared reflectivity fit).", "Measured on LiTaO3 (R3c): refractive index 2.18.", "Measured on LiTaO3 (R3c): refractive index 2.177 (single crystal, at 633 nm, in the basal plane, near-stoichiometric).", "Measured on LiTaO3 (R3c): refractive index 2.1652 (single crystal, at 700 nm).", "Measured on LiTaO3 (R3c): refractive index 2.18 (single crystal, at 630 nm, in the basal plane).", "Measured on LiTaO3 (R3c): refractive index 2.1834 (single crystal, at 600 nm).", "Measured on LiTaO3 (point group 3m, R3c): refractive index 2.175 (in the basal plane, 303 K).", "Measured on LiTaO3 (R3c): size of the birefringence 0.002 (at 632.8 nm).", "Measured on LiTaO3 (R3c): size of the birefringence 0.006 (single crystal, at 589 nm)."], "ground_state": {"method": "r²SCAN", "program": "dft", "energy_above_hull_meV_per_atom": 62, "magnetic_order": "none"}, "notes_on_the_results": {"notes": ["Every transition is moved up by 1.05 eV, which makes the least direct gap 5.24 eV, as in HSE06. The band gap in HSE06 is 5.17 eV, and without phonons nothing is absorbed between the two.", "The transition across r²SCAN's least direct gap, at the zone-boundary point k = (1, 0, 0), is forbidden or nearly so: its Kane energy 2|p|²/m is under 0.01 eV. The first transition at that point whose mean Kane energy is 1 eV or more lies 0.80 eV higher.", "Some polarisation reaches 1 per μm at 5.36 eV, and at 5.73 eV all of them do, a spread of 0.37 eV. The first polarisation lies along b and the last nearly perpendicular to the ab plane, 90° apart.", "Up to 12 eV, the mean ε₂, smoothed by 0.1 eV, has peaks of 5.9 at 6.8 eV, 4.8 at 7.6 eV and 4.4 at 10.9 eV.", "The remaining notes are on the crystal's structure and ground state.", "The crystal lies 62 meV per atom above another structure of this formula, a measured one (COD 2101846) in space group R3c."]}, "run_times": {"this_property": ["HSE06 single point with band energies (20 atoms, 3×3×3 k-mesh, bands at 8 k-points): 15 s on 16 vCPUs (AMD EPYC).", "r²SCAN single point with independent-particle optics (20 atoms, 80 k-points, 143 bands, k·p interpolation between the k-points): 77 s on 4 vCPUs (AMD EPYC).", "r²SCAN single point with independent-particle optics (20 atoms, 80 k-points, 1 k-point for the optics, 53 empty bands): 23 s on 4 vCPUs (AMD EPYC).", "Together these used 11 vCPU-minutes."]}}